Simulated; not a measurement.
{"formula": "ZrRuIrGa", "space_group": "F-43m", "property": "lattice thermal conductivity", "of": {"temperature_K": 300}, "method": {"name": "the phonons' Boltzmann equation with three-phonon, four-phonon and isotope scattering but none by electrons, and wave-like tunnelling between branches, on forces from r²SCAN", "program": "The DFT code, phono3py 4.13 and FourPhonon 1.3, with our own scripts for the force constants", "known_error": "In our test of r²SCAN near 300 K on 44 crystals that are bonded in three dimensions, it lay typically 13% above single crystals' measured values and 50% above polycrystals', and one in ten was off by a factor of 2. None of those was a metal or a magnet, or held hydrogen."}, "notes": ["The conductivity is a mean over directions, for the perfect lattice as it is at 0 K, whether or not that survives to this temperature.", "The force constants were fitted to the forces in 84 randomly displaced supercells, without the long-range forces of Born charges, which need a gap.", "In r²SCAN the crystal has no gap, or one of under 0.1 eV. Heat that electrons carry, which is most of a good metal's, is left out, and so is their scattering of phonons. In our test, InAs, InSb and black phosphorus, whose calculated gaps are under 0.1 eV, came within 13% of their measured conductivities. Cu, TiC and θ-TaN came within 15% of the lattice's part in published calculations that have that scattering, but W was 4 times as high. Al was about 2 to 3.5 times as high as published even without it. TiN, HfN, TaC and NbC, which were checked for their high values, were 4 to 9 times as high as published lattice parts.", "The strongest bonds set the cubic forces' share, which says little of a loosely held atom.", "The carriers' medians are weighted by the heat that each mode carries, and that of the free path needn't be the product of the other two. These medians follow whichever modes still carry the heat, so more scattering can raise them.", "Branches are counted from the lowest at each wavevector.", "The phonons' mesh has 3,375 wavevectors, and a listed mode's share of the heat is that of all its equivalent wavevectors together. The modes nearest Γ also stand for the longer waves that the mesh misses, so their shares, and those of the lowest frequencies, depend on the mesh.", "Tunnelling between branches is in the conductivity, and is left out of the shares of the heat and of the medians.", "The grains' walls are taken to scatter every phonon.", "The crystal is taken as perfectly ordered, and any mixing of its elements on one kind of site, as in a solid solution, would usually lower the conductivity, and greatly if their masses differ widely.", "The heat capacity and the diffusivity too are the vibrations' alone.", "The supercells' electrons are smeared by 0.2 eV, which weakens any anomaly that comes from the Fermi surface.", "Wavevectors q are in the reciprocal axes of the conventional cell.", "The values leave out spin–orbit coupling."], "caution": "The crystal's structure or ground state is in some doubt; see the notes after the results.", "structure": {"cell": {"a": 6.285}, "sites": [["Zr", "4a", 0, 0, 0], ["Ru", "4c", 0.25, 0.25, 0.25], ["Ir", "4d", 0.75, 0.75, 0.75], ["Ga", "4b", 0.5, 0.5, 0.5]], "relaxed_in": "r²SCAN", "starting_structure": "a calculated one from the Open Quantum Materials Database"}, "values": {"conductivity_W_per_m_K": 11, "isotopically_pure_conductivity_W_per_m_K": 12, "conductivity_in_100_nm_grains_W_per_m_K": 7.9, "frequency_below_which_heat_is_carried_in_100_nm_grains_cm-1": {"50%": 99, "90%": 174}, "percent_of_heat_by_the_lowest_three_branches_in_100_nm_grains": 70, "lattice_thermal_diffusivity_mm2_per_s": 4.5, "isochoric_heat_capacity_MJ_per_m3_K": 2.52, "heat_carriers": {"median_free_path_nm": 34, "median_speed_km_per_s": 2.5, "median_lifetime_ps": 13, "percent_of_heat_capacity_that_carries_half_the_heat": 2.7}, "frequency_below_which_heat_is_carried_cm-1": {"50%": 85, "90%": 167}, "percent_of_heat_by_frequency_cm-1": {"0 to 20": 4, "20 to 40": 13, "40 to 60": 10, "60 to 80": 19, "80 to 100": 15, "100 to 120": 12, "120 to 140": 5, "140 to 160": 8, "160 to 180": 7, "180 to 200": 2, "over 200": 4}, "percent_of_heat_by_branch": {"1": 23, "2": 23, "3": 32, "4": 4, "5": 4, "6": 3, "7 to 12": 11}, "modes_that_carry_the_most_heat": [{"branch": 3, "at": "q = (1/5, 1/15, 1/15)", "equivalent_wavevectors": 24, "frequency_cm-1": 61, "speed_km_per_s": 4.9, "lifetime_ps": 27, "percent_of_heat": 3.5}, {"branch": 3, "at": "q = (1/15, 1/15, 1/15)", "equivalent_wavevectors": 8, "frequency_cm-1": 33, "speed_km_per_s": 5.3, "lifetime_ps": 45, "percent_of_heat": 3.2}, {"branch": 3, "at": "q = (2/15, 0, 0)", "equivalent_wavevectors": 6, "frequency_cm-1": 37, "speed_km_per_s": 5.1, "lifetime_ps": 57, "percent_of_heat": 2.6}, {"branch": 1, "at": "q = (1/15, 1/15, 1/15)", "equivalent_wavevectors": 8, "frequency_cm-1": 17, "speed_km_per_s": 2.8, "lifetime_ps": 110, "percent_of_heat": 2.2}, {"branch": 2, "at": "q = (1/15, 1/15, 1/15)", "equivalent_wavevectors": 8, "frequency_cm-1": 17, "speed_km_per_s": 2.8, "lifetime_ps": 110, "percent_of_heat": 2.2}, {"branch": 3, "at": "q = (1/5, 1/5, 1/15)", "equivalent_wavevectors": 24, "frequency_cm-1": 80, "speed_km_per_s": 4.6, "lifetime_ps": 20, "percent_of_heat": 2.0}, {"branch": 3, "at": "q = (2/15, 2/15, 0)", "equivalent_wavevectors": 12, "frequency_cm-1": 53, "speed_km_per_s": 5.1, "lifetime_ps": 26, "percent_of_heat": 2.0}, {"branch": 3, "at": "q = (4/15, 2/15, 0)", "equivalent_wavevectors": 24, "frequency_cm-1": 80, "speed_km_per_s": 4.5, "lifetime_ps": 20, "percent_of_heat": 1.9}], "heat_capacity_weighted_anharmonic_linewidth_percent_of_frequency": 0.45, "cubic_forces_at_classical_thermal_displacements_percent_of_harmonic": 11, "four_phonon_percent_of_heat_carrying_phonons_scattering": 8, "tunnelling_percent_of_conductivity": 1}, "ground_state": {"method": "r²SCAN", "program": "dft", "energy_above_hull_meV_per_atom": 0, "magnetic_order": "none"}, "notes_on_the_results": {"notes": ["The conductivity would be 10% higher without four-phonon scattering, and 1% lower in the relaxation-time approximation.", "Our own correction for the longest sound waves, which phono3py's mesh samples poorly, gives 7% of the conductivity.", "By the fitted force constants, the lowest optical mode at Γ is 166 cm⁻¹, with 60% of its kinetic energy on Ga and 38% on Ir; and the lowest mode of the waves that double the cell, at L, is 96 cm⁻¹, moving the atoms mostly across the wavevector, with 70% of its kinetic energy on Ir and 19% on Zr. A mode can be low because its atoms are heavy, so these shares needn't show which atom is held most loosely.", "A separate calculation of its harmonic spectrum, by frozen waves, found no imaginary mode at its own wavevectors.", "The remaining notes are on the crystal's structure and ground state.", "The ground state's bands, in r²SCAN, touch or overlap only slightly, and that functional can close a real gap."]}, "run_times": {"this_property": ["Drawing of randomly displaced supercells: 1 s on 4 vCPUs (AMD EPYC).", "r²SCAN single point, 80 runs: from 12 s (20 atoms, 4×4×4 k-mesh) to 47 s (32 atoms, 96 k-points) on 16 vCPUs, summing to 27 min.", "r²SCAN single point, 8 runs (16 atoms): from 24 s (4×4×4 k-mesh) to 31 s (72 k-points) on 4 vCPUs (AMD EPYC), summing to 3.6 min.", "phono3py and FourPhonon, phonon Boltzmann transport with three-phonon scattering and randomly sampled four-phonon processes, after a fit of force constants to given forces (4 atoms, 3,375 three-phonon q-points): 1.9 min on 16 vCPUs (AMD EPYC).", "Together these used 7.8 vCPU-hours."]}}